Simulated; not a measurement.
{"formula": "BiMnIrO6", "space_group": "P4_2nm", "property": "Mössbauer parameters", "of": {"nucleus": "193Ir"}, "method": {"name": "r²SCAN", "program": "our DFT code", "known_error": "In our tests its isomer shifts missed 7 measured ones by 0.12 mm/s on average, of a range of 2.5, but none was in an alloy."}, "notes": ["The parameters are for atoms at rest. They are calculated with harder PAW data than usual. Velocities are for the γ ray of 73 keV. They are calculated without the U, on the structure and in the magnetic order that r²SCAN+U gave. The splitting has the sign of eQVzz, for the ground level's tabulated quadrupole moment Q of +751 mb (Stone, IAEA, INDC(NDS)-0833, 2021).", "The hyperfine field rests on the calculated magnetic order, leaves out its orbital and dipolar parts, which can be as large, and isn't given as a value. It has hardly been tested at this nucleus, and may be several times off.", "The isomer shift is against Ir metal, from the density at the nucleus by a straight line that is fitted to the measured shifts of 7 sites. So few sites make the known error itself unsure, and five of them are complex ions, which we calculated in salts of our own choice. We have compared this nucleus's splitting with measurement in only one oxide, where they agreed.", "Spin–orbit coupling is left out, which can move the gradients at and beside Bi and Ir. In our tests it moved some heavy elements' by next to nothing, and Bi's in Bi₂Se₃ by over half.", "The gradients are those of the magnetic state, whose order, uneven filling of the orbitals or slight distortion can give a site a gradient or an asymmetry that the structure's symmetry forbids.", "In our repeats, our DFT code's and VASP's largest splittings of this nucleus differed by over a quarter in 8 of 34 crystals.", "The gradient at Ir depends on how its open d shell is filled, which spin–orbit coupling, left out here, can change. In our tests on four salts of Fe with nearly degenerate d orbitals, the splittings were mostly 1.6 to 3 times too large.", "The remaining notes are on the crystal's structure and ground state.", "The magnetic orders were compared without spin–orbit coupling, which is strong on Ir, and can change which is lowest.", "r²SCAN+U can choose the wrong magnetic order, or give one to a crystal that really has none."], "caution": "The crystal's structure or ground state is in some doubt; see the notes after the results.", "values": {"sites": {"Ir": {"isomer_shift_mm_per_s": -0.42, "contact_hyperfine_field_T": null}}}, "structure": {"cell": {"a": 4.683, "c": 9.727}, "sites": [["Bi", "2a", 0, 0, 0], ["Mn", "2a", 0, 0, 0.3312], ["Ir", "2a", 0, 0, 0.6689], ["O", "4c", 0.1789, 0.1789, 0.5032], ["O", "4c", 0.1971, 0.1971, 0.822], ["O", "4c", 0.2092, 0.2092, 0.1742]], "relaxed_in": "r²SCAN+U (U = 1.7 eV on Mn)", "starting_structure": "a calculated one from the Alexandria database"}, "ground_state": {"method": "r²SCAN+U", "program": "our DFT code", "energy_above_hull_meV_per_atom": 97, "magnetic_order": "antiferromagnetic", "kind_of_order_is_decided_in_this_method": false}, "notes_on_the_results": {"notes": ["At Ir the calculation gives a contact hyperfine field of size 36.5 T.", "By Löwdin's projections, Ir's d orbitals hold 6.82 electrons, and dxy + dx²−y² − (dxz + dyz)/2 − dz² is −0.05, with z along the axis of Vzz. These counts move charge from anions to cations, so they compare only between sites with like neighbours, and to about 0.03 electron. A positive imbalance makes Vzz more positive, but uneven p orbitals, which aren't counted, often outweigh it.", "The remaining notes are on the crystal's structure and ground state.", "The magnetic order is undecided, since the lowest states are too close to rank with confidence.", "The electrons with a U may settle in several states, and this is the lowest that a search found in this cell.", "The crystal comes out as a metal with its U, which suits insulators: a U favours moments, and an order of charges or orbitals that would open a gap can be missed."]}, "run_times": {"this_property": ["Our DFT code, r²SCAN single point (36 atoms, 32 k-points, spin-polarised): 1.8 min on 4 vCPUs (AMD EPYC).", "Our DFT code, r²SCAN single point, 2 runs (36 atoms, 243 k-points, spin-polarised): 1.9 to 2.4 min each on 16 vCPUs (AMD EPYC).", "Our DFT code, r²SCAN single point with electric field gradients, 2 runs (36 atoms, spin-polarised, 800 eV cutoff): 3.7 min (147 k-points) and 8.0 min (243 k-points) on 16 vCPUs.", "Together these used 4.4 vCPU-hours."]}}